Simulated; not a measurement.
{"step": "MoO2Cl2* → MoOCl2* + O*", "covered_by": "Mo*, 24 in the cell, or 17.7 a nm²", "face": "Mo₃Si(110)", "about": "Part of a network of reactions for the thermal atomic layer deposition of Mo3Si on itself. The slab was cut from the crystal at rev-vdW-DF2's lattice (a = 4.891 Å), and is 6.7 Å thick, with its lowest 44% of atoms held and Si outermost. In rev-vdW-DF2 it had the lowest surface energy of 15 endings of 5 low-index faces that aren't polar, each in its smallest cell, at chemical potentials midway between those of the film's equilibria with its two neighbouring solids. In rev-vdW-DF2's tests of this slab with Cl, CO and an adatom, a finer k-mesh than the energies' moved an energy of adsorption by up to 0.008 eV (0.5%), a wider cell (where the site was the same) by 0.005 eV (0.3%), and more held layers by 0.05 eV (3.1%), where the percentages are of those energies' mean size.", "method": "Plane-wave PAW DFT in our DFT code. rev-vdW-DF2 made the structures and vibrations, from starts that learned potentials proposed, and r²SCAN+rVV10, optB88-vdW and RPBE are single points on those structures. optB88-vdW is close kin to rev-vdW-DF2, so their agreement shows little. RPBE has no dispersion, so it binds large fragments too weakly, to the slab and to each other. A star marks what is adsorbed. Energies are electronic, with no zero-point energy unless they say so. PET-MAD ran with D3 dispersion. The slab is Mo48Si24, with its lowest 32 atoms held, in a cell of 1.35 nm² by 25 Å, with a dipole correction. Its k-mesh is 2×2 shifted for structures and 3×3 shifted for energies, which are extrapolated from a Gaussian smearing of 0.2 eV. Each energy had a search for lower electronic states. rev-vdW-DF2's also tested for a magnet, and the other methods have spin only where it found one. In a bond or a structure the slab's atoms are marked (s) and the layer's (l), and z is from the slab's highest atom under the layer alone. Atoms count as bonded within 1.22 times the sum of their covalent radii plus 0.1 Å, and hollows of different stacking aren't told apart. Wavenumbers are with the slab held still, so by the reduced mass the stretch of a bond to one of its atoms is too low, by up to about half where that atom is much the lighter. The layer is held still too, so the stretch of a heavy atom's bond to one of its light atoms can be several times too low. The layer serves as the surface. Its atoms stay near their places in the lowest arrangement found in which all touch the slab, and none of the slab's moves by over about 1.8 Å. Each energy is taken against that layer alone. Whatever the equation names is added to the whole layer. Whether such a layer would form, or last at a process's temperature, isn't tested here. Each reactant and product is at its lowest found, in a cell of its own with the whole layer.", "the_layer_alone_in_rev-vdW-DF2": {"copies_by_their_bonds": {"Mo to 3 Mo and 3 Si": 8, "Mo to 2 Mo and 2 Si": 8, "Mo to 1 Si": 8}, "contacts_of_bonding_length_between_copies": {"Mo–Mo": 80}}, "search": "The learned potential PET-MAD began 18 scans and 40 guesses with the bonds half made, and refined the lowest. Another search began from a low pose of MoO2Cl2* that DFT had relaxed. DFT tried only the lowest few paths, and a lower one may exist. Moves between sites are taken to be faster than the step.", "known_errors": ["Against 15 barriers of small molecules on Ru, Rh, Ir and NiAl, derived from measurements (three are those of functionals that match molecular beams, one of them RPBE), the mean absolute error was 0.41 eV (46% of the mean size) in rev-vdW-DF2, 0.50 (55%) in r²SCAN+rVV10, 0.35 (39%) in optB88-vdW and 0.16 (18%) in RPBE. On average rev-vdW-DF2 put the 7 from the gas 0.56 eV (77%) too low, the 5 splittings on the surface 0.29 eV (31%) too low and the 3 recombinations 0.28 eV (22%) too high. In rev-vdW-DF2, 29 differences between them of over 0.2 eV (0.87 on average) were 58% off, and 86% had the right sign. So rev-vdW-DF2 missed our pass mark (0.2 eV and 25%, with differences under 50% off and 85% right in sign). RPBE met it. Trends between faces are barely tested. No measured case had a halogen, a precursor or a large ligand, or was on Mo or a silicide.", "In all 26 whole reactions that were checked against tabulated enthalpies (of metal halides, carbonyls and RuO₄), all four methods put the way from the gaseous precursor to the film too far uphill, by a mean 1.6 to 1.9 eV a molecule (47% to 57% of the mean size). Their spread doesn't show this error, and how it's shared among the steps is unknown.", "That check is of clean faces. Among spectators only two values were checked, water's binding among O on Ru and CO's barrier to burning among O on Rh (with 0.44 of a layer, against the measured 0.5), and the mean absolute error was 0.18 eV (20% of the mean size) in rev-vdW-DF2, 0.33 (37%) in r²SCAN+rVV10, 0.18 (21%) in optB88-vdW and 0.27 (30%) in RPBE. These are too few for a pass.", "A lower arrangement may exist. A fragment that is no step's reactant has seldom had such a start.", "Of 161 random states and tops on covered faces, a search twice as long from another seed found one lower by over 0.1 eV for 29 (18%), by 1.12 eV at most, and only a higher one for 25. It found one for 1 of the 2 that had none.", "In 14 random cases with no spin in the narrower cells, VASP's r²SCAN+rVV10 gave the saddles' heights over their two ends within 0.008 eV of this program's on average (1.0% of their mean size), and 0.04 eV at worst."], "outcome": "The top is a saddle that was converged on DFT's forces, with a negative curvature along its mode. DFT relaxations from its two sides gave the structures before and after it. Those could stop at 0.05 eV/Å, so either may be a shelf and no true minimum.", "top_above_the_reactants_eV": {"covered": {"rev-vdW-DF2": 0.47, "r²SCAN+rVV10": 0.52, "optB88-vdW": 0.5, "RPBE": 0.64, "range": "0.17 eV, 32% of their mean size (0.05 eV without RPBE)"}}, "top_above_the_free_molecule_eV": {"covered": {"rev-vdW-DF2": -6.9, "r²SCAN+rVV10": -7.59, "optB88-vdW": -6.82, "RPBE": -4.94, "range": "2.65 eV, 40% of their mean size (0.77 eV without RPBE)", "signs": "agree"}, "clean": {"rev-vdW-DF2": -2.25, "r²SCAN+rVV10": -2.47, "optB88-vdW": -2.26, "RPBE": -0.42}}, "rise_of_the_top_from_the_clean_face_eV": {"rev-vdW-DF2": -4.66, "r²SCAN+rVV10": -5.12, "optB88-vdW": -4.56, "RPBE": -4.52, "range": "0.60 eV, 13% of their mean size (0.56 eV without RPBE)", "signs": "agree"}, "rates": {"about": "By transition-state theory, at kT/h over the highest in free energy of the top and the two sides, with no tunnelling, diffusion or count of equivalent paths. Where two fragments meet, a constant is per site, and is to be multiplied by both coverages. The adsorbate's atoms vibrate harmonically on a rigid slab, with imaginary modes and those under 50 cm⁻¹ raised to that, which understates the entropy of what is loosely bound. They leave out the layer's own vibrations and the entropy of its arrangements. The products apart have no energy here, so no rise to them is counted.", "°C": [200, 300, 400], "forward": {"rev-vdW-DF2_zero_point_change_to_the_top_eV": -0.01, "rev-vdW-DF2_prefactor_over_the_top_at_300_°C_per_s": "2.6e+12", "log10_rate_constant_per_s": {"rev-vdW-DF2": [7.6, 8.4, 9.0], "r²SCAN+rVV10": [7.0, 8.0, 8.6], "optB88-vdW": [7.3, 8.2, 8.8], "RPBE": [5.7, 6.9, 7.8], "range": [1.9, 1.5, 1.2], "range_without_RPBE": [0.6, 0.4, 0.4]}}, "from_the_gas": {"about": "Of an ideal gas that is trapped at every collision, and then either leaves or takes this step, on 15 sites a nm².", "collisions_per_site_and_s_at_10_Pa": [5700.0, 5200.0, 4800.0], "log10_chance_per_collision": {"rev-vdW-DF2": [0.0, 0.0, 0.0], "r²SCAN+rVV10": [0.0, 0.0, 0.0], "optB88-vdW": [0.0, 0.0, 0.0], "RPBE": [0.0, 0.0, 0.0], "range": [0.0, 0.0, 0.0], "range_without_RPBE": [0.0, 0.0, 0.0]}}}, "in_rev-vdW-DF2": {"apart": {"MoO2Cl2*": "Mo to 6 Mo; Cl to 1 Mo (×2); O to 3 Mo; O to 1 Mo"}, "along_the_path": {"before": {"eV_against_the_top_on_the_structures_mesh": -0.13, "parting_Mo1–O5_Å": 2.01, "bonded": "Mo to 6 Mo; Cl to 1 Mo; Cl to 2 Mo; O to 2 Mo (×2)"}, "top": {"eV_against_the_top_on_the_structures_mesh": 0.0, "parting_Mo1–O5_Å": 2.51, "bonded": "Mo to 6 Mo; Cl to 1 Mo; Cl to 2 Mo; O to 2 Mo; O to 3 Mo"}, "after": {"eV_against_the_top_on_the_structures_mesh": -0.19, "parting_Mo1–O5_Å": 3.2, "bonded": "Mo to 6 Mo; Cl to 1 Mo; Cl to 2 Mo; O to 2 Mo; O to 3 Mo"}}, "at_the_top": {"bonds_to_the_slab_Å": {"Mo1–Mo(l)": [2.7, 2.72, 2.73, 2.86, 2.91, 3.0], "Cl2–Mo(l)": [2.42], "Cl3–Mo(l)": [2.56, 2.57], "O4–Mo(l)": [2.03, 2.13], "O5–Mo(l)": [2.04, 2.04, 2.22]}, "own_bonds_Å": {"Mo1–Cl2": 2.49, "Mo1–Cl3": 2.58, "Mo1–O4": 1.99, "Mo1–O5": 2.51}, "bader_charge_e": -2.43, "bader_charges_e": {"Mo1": 0.88, "Cl2": -0.57, "Cl3": -0.61, "O4": -1.06, "O5": -1.08}, "work_function_eV": {"the_layer_alone": 4.19, "with_it": 4.52}, "wavenumbers_cm-1": "136i 83 115 128 147 174 194 203 225 285 315 406 415 484 531", "structure_Å": "Mo1 0.00 0.00 3.58; Cl2 1.06 -1.77 4.98; Cl3 2.11 1.38 4.15; O4 -1.80 -0.71 4.03; O5 -1.18 2.20 3.27; Mo(l) 1.61 -1.95 2.62; Mo(l) -2.43 0.74 2.60; Mo(l) 2.03 0.66 1.69; Mo(l) 0.01 2.15 1.61; Mo(l) -0.53 -0.79 1.03; Mo(l) -1.84 -2.15 2.60; Mo(l) 2.18 3.37 2.54; Mo(l) -2.10 3.47 1.71"}}, "doubts": ["Some of these results are doubtful; see the notes after them."], "notes_on_the_results": {"doubts": ["In rev-vdW-DF2 1 of 5 starts of MoO2Cl2* didn't stay as they were. The lowest of those became MoO2Cl* + Cl*, 1.36 eV below the given state, which may be short-lived.", "On PET-MAD 80 of 112 starts of MoO2Cl2* broke up, so it may split as it lands. Its state is only the lowest that stayed whole."]}, "run_times": ["a search for a fragment's layers with the learned potential PET-MAD (100 atoms): 3,486 s on 16 vCPUs (AMD EPYC).", "anneals by molecular dynamics, and relaxations with a learned potential, and not DFT (96 atoms): 92 s on one shared H100.", "relaxations with a learned potential, and not DFT (96 atoms): 1 s on one shared H100.", "rev-vdW-DF2 relaxation of a slab in our DFT code, 5 runs (96 atoms): 180 to 279 s each on 16 vCPUs (AMD EPYC, Intel Xeon).", "rev-vdW-DF2 single point on a slab in our DFT code, with a search for lower electronic states, 4 runs (96 to 101 atoms): 31 to 1,000 s each on 16 vCPUs (AMD EPYC, Intel Xeon).", "a search for a fragment's poses with the learned potential PET-MAD (101 atoms): 1,690 s on 16 vCPUs (AMD EPYC).", "a search for a step's saddles with the learned potential PET-MAD, 2 runs (101 atoms): 1,639 to 1,812 s each on 16 vCPUs (Intel Xeon).", "rev-vdW-DF2 search for a saddle and its ends in our DFT code, with the learned potential PET-MAD choosing the steps, 2 runs (101 atoms): 1,746 to 1,920 s each on 16 vCPUs (AMD EPYC, Intel Xeon).", "r²SCAN+rVV10 single point on a slab in our DFT code, with a search for lower electronic states, 2 runs (96 to 101 atoms): 244 to 432 s each on 16 vCPUs (AMD EPYC, Intel Xeon).", "optB88-vdW single point on a slab in our DFT code, with a search for lower electronic states, 2 runs (96 to 101 atoms): 100 to 159 s each on 16 vCPUs (Intel Xeon).", "RPBE single point on a slab in our DFT code, with a search for lower electronic states, 2 runs (96 to 101 atoms): 129 to 153 s each on 16 vCPUs (Intel Xeon).", "rev-vdW-DF2 force constants of an adsorbate by finite differences in our DFT code (101 atoms): 563 s on 16 vCPUs (AMD EPYC)."]}